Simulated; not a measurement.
{"formula": "HoNiGe3", "space_group": "Cmmm", "property": "plasma frequency and Fermi velocity", "method": {"name": "r²SCAN", "program": "Our DFT code and BoltzTraP2 26.3.1", "known_error": "In our tests on 28 metals, its plasma frequencies missed the measured ones by 13% in the median and were mostly too high, most of all in the magnets Fe and FeSn, at 1.7 and 2.6 times the measured."}, "notes": ["BoltzTraP2 interpolated the bands from 546 irreducible k-points. The sums over the Fermi surface are at 300 K, without spin–orbit coupling. The plasma frequency is Drude's, unscreened. All electrons are taken to have one mean free path λ, which isn't calculated. Correlations that make electrons heavier are left out.", "The remaining notes are on the crystal's structure and ground state.", "Ho is calculated as trivalent, with its 4f electrons held in the core, so their moment and levels are left out. Its PAW file is pslibrary's, regenerated with an added f projector that was set by agreement with VASP."], "values": {"plasma_frequency_eV": 4.17, "rms_fermi_velocity_1e5_m_per_s": 6.97, "resistivity_times_mean_free_path_1e-16_ohm_m2": 21.2, "lowest_plasma_frequency_eV": 2.58, "highest_plasma_frequency_eV": 4.86, "resistivity_times_mean_free_path_along_best_axis_1e-16_ohm_m2": 15.8, "resistivity_times_mean_free_path_along_worst_axis_1e-16_ohm_m2": 51.8}, "structure": {"cell": {"a": 4.059, "b": 21.426, "c": 4.055}, "sites": [["Ho", "4i", 0, 0.1684, 0], ["Ni", "4j", 0, 0.3894, 0.5], ["Ge", "4i", 0, 0.4427, 0], ["Ge", "4j", 0, 0.0575, 0.5], ["Ge", "4j", 0, 0.2834, 0.5]], "relaxed_in": "r²SCAN", "starting_structure": "a calculated one from the Materials Project"}, "ground_state": {"method": "r²SCAN", "program": "our DFT code", "energy_above_hull_meV_per_atom": 0, "magnetic_order_without_4f_moments": "none"}, "notes_on_the_results": {"notes": ["The plasma frequency is 4.86 eV along a, 4.68 along c and 2.58 along b, with a root mean square of 4.17. On their own k-mesh, these sums have 0.24 states per eV and atom at the Fermi level.", "The resistivity times λ is 15.8 × 10⁻¹⁶ Ω m² along a, 17.0 along c and 51.8 along b, with a harmonic mean of 21.2."]}, "run_times": {"this_property": ["Our DFT code, r²SCAN single point with band energies, 5 runs (10 atoms, 240 k-points): from 13 s (bands at 96 k-points) to 27 s (bands at 546 k-points) on 16 vCPUs (AMD EPYC), summing to 88 s.", "BoltzTraP2, band interpolation and Boltzmann transport, 3 runs (10 atoms, 5 bands): from 5 s (96 irreducible k-points) to 7 s (546 irreducible k-points) on 4 vCPUs (AMD EPYC), summing to 17 s.", "Together these used 25 vCPU-minutes."]}}